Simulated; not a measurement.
{"title": "Infrared bands of the groups that end Si(111), with one CH₃ on each top Si atom", "sort": "a face's ending", "surface": "Si(111), with one CH₃ on each top Si atom", "series": [{"series": "faces that are ended with CH₃", "what_changes": "the surface", "here": "Si(111), with one CH₃ on each top Si atom"}], "method": {"structures": "The slab was cut from the bulk crystal, with 3 bilayers and an H-capped back. The lowest bilayer and its H are held. r²SCAN+rVV10 in our DFT code relaxed the slab. The periodic cell is 11.53 by 11.53 Å at 120°, with about 10 Å of vacuum along z. For this record each method relaxed all but the 27 held atoms again, in that same cell, by our quasi-Newton optimiser on VASP's forces, to 0.015 eV/Å unless a doubt says otherwise.", "dft": "Plane-wave PAW DFT in VASP 6.6.1, with a cutoff of 520 eV, a 2×2 mesh of k-points shifted from Γ by 0.5 and 0.5 of a step, Gaussian smearing of 0.01 eV, a dipole correction, and no spin unless a note says so. A value is r²SCAN+rVV10's unless it names another method.", "vibrations": "Each method's force constants are from central differences of its forces, at ±0.03 Å, or ±0.015 Å for an H on C, N, O, F or another H. Only the atoms whose positions are listed move: the top's ending groups, and usually the atoms that hold them. The others are held in place, and atoms that a translation of the slab relates share their constants.", "bands": "A band gathers nearby modes with one assignment, and gives their summed intensity and their mean wavenumber, weighted by the intensities of r²SCAN+rVV10's modes. Another method's modes, and those with every moving H replaced by D, are matched by overlap, and left out where that is poor. Modes under 300 cm⁻¹ aren't given, nor the slab's own, nor most that are dark because like groups move out of phase. A band's coupling is the kinetic energy that the held neighbours would have as free masses, as a share of its own. It's stated from 4%, where the band is less sure, and the band is left out from 8%, or from 30% for a ligand's own motion. Some that are given still lie among the slab's own phonons, and would mix with them.", "assignments": "Our code makes the assignments, by each bond's share of the potential energy and the bends' kinetic energies. Shares are rough for bends, and for bonds in a ring or a bridge, so a name with a share under half is unsure too. “On” lists a group's bonded neighbours, and a dash says nothing of a bond's order. Symmetric and antisymmetric compare a bridge's bonds to like atoms, and otherwise the like bonds of the atom that is named first. A force constant is the Cartesian one between the bond's two atoms, along the bond, and not a valence one.", "intensities": "An intensity is the usual double-harmonic one, per mole of cells, for only the named directions of the field. The normal one is from the slope of the whole cell's dipole, so it includes the slab's screening, and is that for a field in the vacuum. That slope is found from the forces in fields of ±0.1 V/Å. The in-plane one sums both directions, from PBEsol's Born charges by perturbation theory, with no dipole correction. These are rough on so few k-points, and what their sum misses zero by is taken off the slab's own heavy atoms. ", "anharmonicity": "“With anharmonicity” is an estimate for stretches of H, which takes each bond as a Morse oscillator whose exponent is from DFT's forces at ±0.06 Å, with one exponent for all of a carbon's H. It's rough for hydrogen-bonded groups."}, "known_errors": ["Against 31 measured bands of groups on semiconductors, r²SCAN+rVV10's wavenumbers (with anharmonicity for stretches of H, and otherwise harmonic) are a median 0.6% off, or 12 cm⁻¹, with 12 too high. 30 are within 6%, and the worst is 7% off. Of 23 differences of 20 cm⁻¹ or more between like bands, 23 have the right sign, and their median error is 30%. That passed our marks, which were a median of 2.5%, nine in ten within 6%, four signs in five, and differences to 50%.", "Intensities weren't checked on surfaces. In 21 measured bands of 8 small gases, r²SCAN+rVV10's are a median 18% off, and lie between 0.7 and 1.6 times the measured ones, which are themselves unsure by 10 to 20%.", "On 10 structures, letting one more shell of atoms move moved the bands above 1200 cm⁻¹ by a median of under 0.1% (at most 0.9%), and moved or split the lower ones by a median 0.7% (at most 7.4%). The former's intensities of over 10 km/mol changed by a median of under 1% (at most 87%).", "On 10 structures, a cutoff of 800 eV with finer grids (or on a metal a finer k-mesh and semicore shells) moved the bands above 1200 cm⁻¹ by a median 0.4% (at most 0.9%), and moved or split the lower ones by a median 0.2% (at most 2.1%). The former's intensities of over 10 km/mol changed by a median 3% (at most 25%).", "Wavenumbers are unscaled, and are for this one structure at rest, with its periodic images moving in phase. Overtones, Fermi resonances, line widths, temperature, other conformers and sites, and coupling to groups that are held are all left out."], "on_this_surface": {"moving_atoms": "Si₉C₉H₂₇", "modes_given": "81 of 135", "bands": [{"assignment": "antisymmetric C–H stretch of CH₃ on Si", "at": "C64 C68 C72 C76 C80 C84 C88 C92 C96", "modes": 18, "harmonic_per_cm": {"r²SCAN+rVV10": 3108, "rev-vdW-DF2": 3021, "PBEsol": 3040}, "range_per_cm": [3108, 3113], "with_anharmonicity_per_cm": 2981, "harmonic_with_D_per_cm": 2300, "normal_intensity_km_per_mol": {"r²SCAN+rVV10": 0.0, "rev-vdW-DF2": 0.0, "PBEsol": 0.0}, "in_plane_intensity_km_per_mol": {"PBEsol": 11}, "bond_Å": {"r²SCAN+rVV10": 1.093, "rev-vdW-DF2": 1.101, "PBEsol": 1.103}, "force_constant_eV_per_Å2": 30.3}, {"assignment": "symmetric C–H stretch of CH₃ on Si", "at": "C64 C68 C72 C76 C80 C84 C88 C92 C96", "modes": 9, "harmonic_per_cm": {"r²SCAN+rVV10": 3024, "rev-vdW-DF2": 2946, "PBEsol": 2943}, "with_anharmonicity_per_cm": 2897, "harmonic_with_D_per_cm": 2169, "normal_intensity_km_per_mol": {"r²SCAN+rVV10": 29, "rev-vdW-DF2": 26, "PBEsol": 24}, "in_plane_intensity_km_per_mol": {"PBEsol": 0.6}, "bond_Å": {"r²SCAN+rVV10": 1.093, "rev-vdW-DF2": 1.101, "PBEsol": 1.103}, "force_constant_eV_per_Å2": 30.3}, {"assignment": "antisymmetric deformation of CH₃ on Si", "at": "C64 C68 C72 C76 C80 C84 C88 C92 C96", "modes": 18, "harmonic_per_cm": {"r²SCAN+rVV10": 1443, "rev-vdW-DF2": 1404, "PBEsol": 1375}, "range_per_cm": [1433, 1462], "harmonic_with_D_per_cm": 1043, "normal_intensity_km_per_mol": {"r²SCAN+rVV10": 0.0, "rev-vdW-DF2": 0.0, "PBEsol": 0.0}, "in_plane_intensity_km_per_mol": {"PBEsol": 46}}, {"assignment": "umbrella of CH₃ on Si", "at": "C64 C68 C72 C76 C80 C84 C88 C92 C96", "modes": 9, "harmonic_per_cm": {"r²SCAN+rVV10": 1269, "rev-vdW-DF2": 1236, "PBEsol": 1206}, "range_per_cm": [1231, 1269], "harmonic_with_D_per_cm": 982, "normal_intensity_km_per_mol": {"r²SCAN+rVV10": 48, "rev-vdW-DF2": 40, "PBEsol": 51}, "in_plane_intensity_km_per_mol": {"PBEsol": 0.2}}, {"assignment": "rock of CH₃ on Si", "at": "C64 C68 C72 C76 C80 C84 C88 C92 C96", "modes": 18, "harmonic_per_cm": {"r²SCAN+rVV10": 760, "rev-vdW-DF2": 742, "PBEsol": 725}, "range_per_cm": [758, 782], "harmonic_with_D_per_cm": 593, "normal_intensity_km_per_mol": {"r²SCAN+rVV10": 0.0, "rev-vdW-DF2": 0.0, "PBEsol": 0.0}, "in_plane_intensity_km_per_mol": {"PBEsol": 3500}}, {"assignment": "Si–C stretch of CH₃ on Si", "at": "C64 C68 C72 C76 C80 C84 C88 C92 C96", "modes": 9, "harmonic_per_cm": {"r²SCAN+rVV10": 680, "rev-vdW-DF2": 659, "PBEsol": 671}, "range_per_cm": [657, 680], "harmonic_with_D_per_cm": 637, "normal_intensity_km_per_mol": {"r²SCAN+rVV10": 26, "rev-vdW-DF2": 23, "PBEsol": 23}, "in_plane_intensity_km_per_mol": {"PBEsol": 0.5}, "bond_Å": {"r²SCAN+rVV10": 1.906, "rev-vdW-DF2": 1.917, "PBEsol": 1.907}, "force_constant_eV_per_Å2": 12.1}], "agreement": "rev-vdW-DF2's wavenumbers lie a mean 2.7% below r²SCAN+rVV10's, and it agrees on the order of 3 of 3 pairs of bands 20 to 200 cm⁻¹ apart. PBEsol's wavenumbers lie a mean 3.4% below r²SCAN+rVV10's, and it agrees on the order of 3 of 3 pairs of bands 20 to 200 cm⁻¹ apart.", "positions_Å": "Si46 3.84 4.44 13.30; Si47 7.69 -2.22 13.30; Si48 5.76 1.11 13.30; Si49 1.92 -5.55 13.30; Si50 0.00 -2.22 13.30; Si51 -1.92 1.11 13.30; Si52 5.76 -5.55 13.30; Si53 3.84 -2.22 13.30; Si54 1.92 1.11 13.30; C64 3.84 4.44 15.21; H65 2.83 4.33 15.60; H66 4.44 3.62 15.60; H67 4.25 5.38 15.60; C68 7.68 -2.22 15.21; H69 6.67 -2.33 15.60; H70 8.29 -3.04 15.60; H71 8.10 -1.28 15.60; C72 5.76 1.11 15.21; H73 4.75 1.00 15.60; H74 6.37 0.29 15.60; H75 6.17 2.05 15.60; C76 1.92 -5.54 15.21; H77 0.91 -5.66 15.60; H78 2.52 -6.37 15.60; H79 2.33 -4.61 15.60; C80 0.00 -2.22 15.21; H81 -1.02 -2.33 15.60; H82 0.60 -3.04 15.60; H83 0.41 -1.28 15.60; C84 -1.92 1.11 15.21; H85 -2.94 1.00 15.60; H86 -1.32 0.29 15.60; H87 -1.51 2.05 15.60; C88 5.76 -5.54 15.21; H89 4.75 -5.65 15.60; H90 6.37 -6.37 15.60; H91 6.17 -4.61 15.60; C92 3.84 -2.22 15.21; H93 2.83 -2.33 15.60; H94 4.44 -3.04 15.60; H95 4.25 -1.28 15.60; C96 1.92 1.11 15.21; H97 0.91 1.00 15.60; H98 2.52 0.29 15.60; H99 2.33 2.05 15.60"}, "run_times": ["r²SCAN+rVV10 relaxation in VASP, after a rough warm-up in PBEsol (99 atoms): 787 s on 32 vCPUs (Intel Xeon).", "r²SCAN+rVV10 force constants and dipole derivatives by finite differences in VASP, after a rough warm-up in PBEsol, 2 runs (99 atoms): 1,163 to 3,021 s each on 32 vCPUs (AMD EPYC).", "r²SCAN+rVV10 forces in two fields along the normal in VASP, after a rough warm-up in PBEsol (99 atoms): 704 s on 32 vCPUs (Intel Xeon).", "rev-vdW-DF2 relaxation in VASP, after a rough warm-up in PBEsol (99 atoms): 595 s on 16 vCPUs (AMD EPYC).", "rev-vdW-DF2 force constants and dipole derivatives by finite differences in VASP, after a rough warm-up in PBEsol, 2 runs (99 atoms): 1,061 to 2,405 s each on 16 vCPUs (AMD EPYC, Intel Xeon).", "rev-vdW-DF2 forces in two fields along the normal in VASP, after a rough warm-up in PBEsol (99 atoms): 701 s on 16 vCPUs (Intel Xeon).", "PBEsol relaxation in VASP, after a rough warm-up in PBEsol (99 atoms): 465 s on 16 vCPUs (AMD EPYC).", "PBEsol force constants and dipole derivatives by finite differences in VASP, after a rough warm-up in PBEsol, 2 runs (99 atoms): 890 to 1,817 s each on 16 vCPUs (AMD EPYC, Intel Xeon).", "PBEsol Born charges by perturbation theory in VASP, after a rough warm-up in PBEsol (99 atoms): 1,947 s on 16 vCPUs (AMD EPYC).", "PBEsol forces in two fields along the normal in VASP, after a rough warm-up in PBEsol (99 atoms): 380 s on 16 vCPUs (AMD EPYC)."]}